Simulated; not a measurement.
{"formula": "RbMgCl3", "space_group": "P6_3/mmc", "property": "lattice thermal conductivity", "of": {"temperature_K": 300}, "method": {"name": "the phonons' Boltzmann equation by relaxation times, with three-phonon and isotope scattering, and wave-like tunnelling between branches, on forces from r²SCAN+rVV10", "program": "The DFT code and phono3py 4.13, with our own scripts for the force constants", "known_error": "In our tests near 300 K, some in PBEsol, crystals that were too anharmonic for this method or had imaginary modes came out at 0.3 to 4 times the measured value."}, "notes": ["The crystal is taken as perfectly ordered, and any mixing of its elements on one kind of site, as in a solid solution, would usually lower the conductivity, and greatly if their masses differ widely.", "An element's sites are numbered in the order in which the structure lists them.", "The remaining notes are on the crystal's structure and ground state.", "The gap of a halide in r²SCAN+rVV10 is typically 25 to 35% too narrow, by our tests."], "caution": "Some of these results are doubtful; see the notes after them.", "values": {"conductivity_W_per_m_K": null}, "structure": {"cell": {"a": 7.036, "c": 11.773}, "sites": [["Rb", "2a", 0, 0, 0], ["Rb", "2c", "1/3", "2/3", 0.25], ["Mg", "4f", "1/3", "2/3", 0.6184], ["Cl", "6g", 0.5, 0, 0], ["Cl", "6h", 0.8274, 0.6548, 0.25]], "relaxed_in": "r²SCAN+rVV10", "starting_structure": "a calculated one from the Materials Project"}, "ground_state": {"method": "r²SCAN+rVV10", "program": "dft", "energy_above_hull_meV_per_atom": 0, "magnetic_order": "none"}, "notes_on_the_results": {"notes": ["The conductivity isn't settled, since the fitted force constants give imaginary phonons, among them one of 6i cm⁻¹ at Γ, with 80% of its kinetic energy on Cl (69% on Cl1 and 11% on Cl2) and 15% on Rb (15% on Rb1), which may be the fit's error or a real instability.", "With the imaginary modes simply left out, phono3py gives 0.86 W/(m K) at 300 K, as a mean over directions, with principal values from 0.69 to 1.2. That is by relaxation times and tunnelling, and without four-phonon scattering. It may be far off, and counts as no value. In our test in DFT, five real crystals with modes of up to 110i cm⁻¹ came out at 0.3 to 1.9 times their measured conductivities.", "In its harmonic spectrum, by frozen waves, a mode at Γ or on the zone's boundary is too soft, beside the calculation's noise, to be sure of its frequency or that it's real."]}, "run_times": {"this_property": ["Drawing of randomly displaced supercells: 2 s on 4 vCPUs (AMD EPYC).", "r²SCAN+rVV10 single point, 52 runs: from 6 s (60 atoms, 2 k-points) to 21 s (100 atoms, 4 k-points) on 16 vCPUs (AMD EPYC), summing to 9.2 min.", "r²SCAN+rVV10 single point, 2 runs (60 atoms, 1 k-point): 14 s each on 4 vCPUs (AMD EPYC).", "r²SCAN DFPT permittivity and Born charges with their ground state (20 atoms, 32 k-points, further k-points of its own for the field's response): 19 s on 16 vCPUs (AMD EPYC).", "phono3py, harmonic phonons, after a fit of force constants to given forces (20 atoms, 405 q-points): 91 s on 16 vCPUs (AMD EPYC).", "phono3py, phonon Boltzmann transport by relaxation times with three-phonon scattering, after a fit of force constants to given forces (20 atoms, 405 q-points): 2.3 min on 16 vCPUs (AMD EPYC).", "Together these used 3.6 vCPU-hours."]}}